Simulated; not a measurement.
{"material": "ZrO2 with Sr on 3.12% of the cation sites and compensating vacancies on 1.56% of the O sites, as a (111) film at +2% biaxial strain", "series": ["Fluorite oxides with 1 Sr on cation sites and 1 anion vacancy, in a cell of 32 formula units, as a (111) film at +2% strain: the host changes", "ZrO2 with 1 Sr on cation sites and 1 anion vacancy, in a cell of 32 formula units, as a (111) film: the strain changes", "ZrO2 with 1 X on cation sites and 1 anion vacancy, in a cell of 32 formula units, as a (111) film at +2% strain: the element X changes", "ZrO2 with n Sr on cation sites and n anion vacancies, in a cell of 32 formula units, as a (111) film at +2% strain: the number n changes"], "method": "Plane-wave PAW DFT in our DFT code, with static nuclei, in a neutral periodic cell of 32 formula units, Zr31SrO63. Structures were searched with the learned potential PET-MAD, which also proposed the steps, and relaxed on r²SCAN+rVV10's forces at the k-point (¼, ¼, ¼). Values in r²SCAN, PBEsol and LDA are each relaxed again in that functional, on its own lattice, and HSE06's are single points on the r²SCAN+rVV10 structures. Energies, gaps and charges are taken on four k-points that include Γ, after a search for lower electronic states, which also tries spin in the main method, and in the others if the gap is narrow. A gap is between the last filled and the first empty level there, a defect's included. The smooth cutoff is centred at 570 eV, or 510 eV in HSE06. The film is a bulk cell with no surfaces, whose plane is held at this strain from the same composition's stress-free polar phase (positive is tensile). It can stretch and shear out of that plane. The polar phase's long axis is a, its polar and spacer layers alternate along b, and its polar axis is c. Space groups are those of the pure oxides. The starting state was tested for a plateau by relaxing its atoms further, towards 0.001 eV/Å, and then its cell if they moved, and any fall of over 0.5 meV per formula unit was kept. The reversed states and any minimum on a route weren't tested so. The cations are in one fixed quasi-random arrangement. Coordinations are Hoppe's effective ones, with their weighted bond lengths. The dopants' and vacancies' sites aren't searched again in the reversed state, so it can differ in energy. Uniform reversal is a climbing elastic band on which the rows of anions along c are held in step, as is the ions' net shift along a and b. The atoms are otherwise free. A barrier is its top over the starting state. That top wasn't tested for a second unstable direction, so a lower way may lie beside it. The polarisation is half the charge that a reversal moves along c, by Berry phases. Those phases, and the images' and the reversed state's energies, are at (¼, ¼, ¼). The steepest slope is the field along c at which the band's own path would run downhill throughout. Nothing is relaxed in a field, so it only estimates the intrinsic coercive field. Real films switch by nuclei and moving walls, at lower fields. The free path holds no atoms, and its barrier depends on the cell's size. It was searched with PET-MAD, on which its way between the saddles rests. The other methods have only the saddle that is highest in the main one.", "known_errors": ["The checks against measurements give mean differences, for r²SCAN+rVV10 unless another method is named. Our marks were set beforehand. A value's is in brackets, and changes between compositions or stresses have to be within 50% of their size, with 80% going the right way.", "The polarisation by the tetragonal route, against spontaneous ones inferred from Y-doped HfO2 films: 12% off on 3 values (mark 20%). This met our marks.", "That polarisation, against √3 times the remanent one of (111) HfO2 films with Ce, Y or Zr: 2.1 times as large on 5 values (mark 20%); the changes are 46% off; 2 of 2 go the right way. This missed our marks. A remanent value counts only the part of a film that is polar and switches.", "The steepest slope of a uniform reversal's energy against its polarisation, on the route where it's least, against the coercive fields along c of (111) HfO2 films with Ce, Y or Zr: 7.7 times as large on 5 values (mark 50%). This missed our marks. Films switch by nuclei and moving walls.", "Barriers have no measured values. Other dopants weren't checked, nor the effects of vacancies or strain.", "VASP's r²SCAN+rVV10 differs by 4% on 22 barriers (of 74 meV per formula unit on average).", "In undoped crystals, on 24 barriers (of 106 meV per formula unit on average), the differences from the RPA are 5% for r²SCAN+rVV10, 7% for r²SCAN, 5% for PBEsol, 9% for LDA and 12% for HSE06.", "The free path is searched twice, the second time harder, and the lower sound one is kept. ", "Our DFT code warns that the Berry phases' mesh is coarse, but 2×2×4 k-points changed 15 polarisations by 0.3% at most.", "Another quasi-random arrangement of the dopants changed 48 uniform barriers by 11% on average, and 37 meV per formula unit at most."], "starting_state": {"r²SCAN+rVV10": {"a_b_c_A": [5.326, 5.107, 5.138], "angles_deg": [91.5, 91.4, 91.3], "volume_per_cation_site_A3": 34.91, "by_element": {"Sr": {"coordination": 6.3, "bond_A": 2.457, "bader_charge_e": 1.59}, "Zr": {"coordination": 6.5, "bond_A": 2.15, "bader_charge_e": 2.69}, "O": {"coordination": 3.3, "bond_A": 2.152, "bader_charge_e": -1.35}}, "mean_anion_shifts_from_fluorite_A": {"tetragonal_along_a": 0.36, "polar_along_c": 0.256, "antipolar_along_c": 0.253}, "mean_stress_in_the_plane_GPa": 5.8}, "gap_eV": {"r²SCAN+rVV10": 3.97, "HSE06": 5.07}}, "uniform_reversal": {"by the tetragonal structure": {"motion": "The threefold oxygens go back through their fluorite sites, and the same layers end polar.", "no_band_to_a_reversed_state": "In r²SCAN+rVV10 the reversed state relaxed to a structure nearer to the tetragonal phase. It ended 0.19 Å rms from the pure tetragonal phase, with 0 atoms over 0.7 Å from its sites, and 11% of the way to the antipolar phase.", "r²SCAN+rVV10": {"tetragonal_minimum": "a distorted one, in which only 55% of the Hf and Zr that could have eight bonds keep them", "anions'_mean_travel_against_the_cations_A": 0.271, "effective_charge_of_an_anion_over_that_travel_e": -1.98, "images": {"charge_switched_uC_per_cm2": [0.0, 6.3, 13.8, 22.8, 31.3, 40.2, 48.4], "energy_meV_per_formula_unit": [0.0, 5.3, 15.7, 20.7, 17.1, 9.0, 4.1], "largest_force_left_eV_per_A": 0.04}}, "top": {"r²SCAN+rVV10": {"a_b_c_A": [5.274, 5.124, 5.136], "angles_deg": [91.3, 92.1, 91.7], "volume_per_cation_site_A3": 34.65, "by_element": {"Sr": {"coordination": 6.8, "bond_A": 2.479, "bader_charge_e": 1.6}, "Zr": {"coordination": 6.2, "bond_A": 2.139, "bader_charge_e": 2.69}, "O": {"coordination": 3.1, "bond_A": 2.142, "bader_charge_e": -1.35}}, "mean_anion_shifts_from_fluorite_A": {"tetragonal_along_a": 0.315, "polar_along_c": 0.122, "antipolar_along_c": 0.106}, "mean_stress_in_the_plane_GPa": 3.6}, "gap_eV": {"r²SCAN+rVV10": 4.25, "HSE06": 5.39}}}, "with the layers changing roles": {"motion": "The spacer layers turn polar as the polar ones turn into spacers. Halfway is the Pbcn structure, or the tetragonal one where the antipolar shift vanishes.", "barrier_meV_per_formula_unit": {"r²SCAN+rVV10": 30.3, "r²SCAN": 28.7, "PBEsol": 29.6, "LDA": 28.2, "HSE06": 28.3}, "polarisation_uC_per_cm2": {"r²SCAN+rVV10": 43.9, "r²SCAN": 41.5, "PBEsol": 44.7, "LDA": 46.9}, "steepest_slope_as_a_field_there_and_back_MV_per_cm": {"r²SCAN+rVV10": [5.8, 6.0], "r²SCAN": [5.2, 5.5], "PBEsol": [5.8, 6.0], "LDA": [7.2, 5.6]}, "reversed_state's_energy_meV_per_formula_unit": {"r²SCAN+rVV10": 12.4, "r²SCAN": 11.6, "PBEsol": 12.0, "LDA": 12.9}, "antipolar_shift_near_halfway_A": {"r²SCAN+rVV10": 0.01, "r²SCAN": 0.01, "PBEsol": 0.01, "LDA": 0.01}, "r²SCAN+rVV10": {"polarisation_normal_to_the_film_uC_per_cm2": 24.9, "anions'_mean_travel_against_the_cations_A": 0.494, "effective_charge_of_an_anion_over_that_travel_e": -1.97, "images": {"charge_switched_uC_per_cm2": [0.0, 6.9, 14.5, 22.9, 31.5, 37.5, 43.6, 50.3, 57.4, 67.2, 73.7, 81.0, 87.8], "energy_meV_per_formula_unit": [0.0, 4.8, 14.2, 20.0, 17.9, 14.3, 12.3, 15.7, 24.1, 30.1, 26.4, 17.3, 12.4], "largest_force_left_eV_per_A": 0.05}}, "top": {"r²SCAN+rVV10": {"a_b_c_A": [5.293, 5.125, 5.124], "angles_deg": [91.4, 92.0, 91.5], "volume_per_cation_site_A3": 34.7, "by_element": {"Sr": {"coordination": 6.7, "bond_A": 2.437, "bader_charge_e": 1.59}, "Zr": {"coordination": 6.2, "bond_A": 2.137, "bader_charge_e": 2.69}, "O": {"coordination": 3.1, "bond_A": 2.142, "bader_charge_e": -1.35}}, "mean_anion_shifts_from_fluorite_A": {"tetragonal_along_a": 0.318, "polar_along_c": -0.115, "antipolar_along_c": 0.122}, "mean_stress_in_the_plane_GPa": 3.3}, "gap_eV": {"r²SCAN+rVV10": 4.17, "HSE06": 5.28}}}, "across the cation planes": {"motion": "The threefold oxygens go on through a plane of cations, by the Pbcm structure. That moves charge the opposite way to the other two routes.", "barrier_meV_per_formula_unit": {"r²SCAN+rVV10": 139.5, "r²SCAN": 149.0, "PBEsol": 139.8, "LDA": 141.8, "HSE06": 166.3}, "polarisation_uC_per_cm2": {"r²SCAN+rVV10": 68.7, "r²SCAN": 70.7, "PBEsol": 68.6, "LDA": 68.2}, "steepest_slope_as_a_field_there_and_back_MV_per_cm": {"r²SCAN+rVV10": [16.0, 14.2], "r²SCAN": [16.1, 14.8], "PBEsol": [16.3, 14.6], "LDA": [17.9, 15.8]}, "reversed_state's_energy_meV_per_formula_unit": {"r²SCAN+rVV10": -0.3, "r²SCAN": -1.0, "PBEsol": -0.7, "LDA": -0.2}, "r²SCAN+rVV10": {"polarisation_normal_to_the_film_uC_per_cm2": 39.1, "anions'_mean_travel_against_the_cations_A": 0.755, "effective_charge_of_an_anion_over_that_travel_e": -2.02, "images": {"charge_switched_uC_per_cm2": [0.0, 8.5, 19.6, 32.7, 48.6, 66.8, 85.4, 102.6, 117.1, 128.8, 137.5], "energy_meV_per_formula_unit": [0.0, 8.4, 40.3, 84.7, 123.3, 138.8, 122.5, 82.4, 38.0, 8.1, -0.3], "largest_force_left_eV_per_A": 0.05}}, "top": {"r²SCAN+rVV10": {"a_b_c_A": [5.359, 5.048, 5.092], "angles_deg": [92.7, 91.6, 91.6], "volume_per_cation_site_A3": 34.36, "by_element": {"Sr": {"coordination": 6.6, "bond_A": 2.484, "bader_charge_e": 1.59}, "Zr": {"coordination": 6.0, "bond_A": 2.136, "bader_charge_e": 2.67}, "O": {"coordination": 3.0, "bond_A": 2.128, "bader_charge_e": -1.34}}, "mean_anion_shifts_from_fluorite_A": {"tetragonal_along_a": 0.348, "polar_along_c": 0.618, "antipolar_along_c": 0.615}, "mean_stress_in_the_plane_GPa": 6.7}, "gap_eV": {"r²SCAN+rVV10": 3.82, "HSE06": 4.89}}}}, "easiest_uniform_route": {"r²SCAN+rVV10": "with the layers changing roles", "r²SCAN": "with the layers changing roles", "PBEsol": "with the layers changing roles", "LDA": "with the layers changing roles", "HSE06": "with the layers changing roles"}, "lowest_free_path_found": {"search": "PET-MAD relaxed 8 paths, towards 2 reversed states. The one that was kept, by its r²SCAN+rVV10 top, began as the route with the layers changing roles, taken as a moving front. It has 3 high summits in PET-MAD, of which r²SCAN+rVV10 refined 1.", "barrier_meV_per_formula_unit": {"r²SCAN+rVV10": 25.6, "r²SCAN": 23.6, "PBEsol": 24.3, "LDA": 23.8, "HSE06": 22.6}, "r²SCAN+rVV10": {"barrier_eV_per_cell": 0.82, "barrier_over_the_lowest_uniform_one": 0.84, "rows_of_oxygen_at_the_top": {"under a fifth of the way": 0, "on their way": 8, "over four fifths of the way": 8}}, "top": {"r²SCAN+rVV10": {"a_b_c_A": [5.294, 5.122, 5.121], "angles_deg": [91.5, 92.0, 91.5], "volume_per_cation_site_A3": 34.67, "by_element": {"Sr": {"coordination": 6.7, "bond_A": 2.445, "bader_charge_e": 1.6}, "Zr": {"coordination": 6.2, "bond_A": 2.136, "bader_charge_e": 2.69}, "O": {"coordination": 3.2, "bond_A": 2.141, "bader_charge_e": -1.35}}, "mean_anion_shifts_from_fluorite_A": {"tetragonal_along_a": 0.323, "polar_along_c": -0.126, "antipolar_along_c": 0.135}, "mean_stress_in_the_plane_GPa": 2.6}, "gap_eV": {"r²SCAN+rVV10": 4.19, "HSE06": 5.31}}}, "changes": {"from": "ZrO2 with Sr on 3.12% of the cation sites and compensating vacancies on 1.56% of the O sites, as a (111) film at 0% biaxial strain", "the barrier to uniform reversal with the layers changing roles, in meV per formula unit": {"r²SCAN+rVV10": -15.6, "r²SCAN": -14.9, "PBEsol": -14.6, "LDA": -14.6, "HSE06": -14.3, "methods_agree_on_the_sign": "yes"}, "the barrier to uniform reversal across the cation planes, in meV per formula unit": {"r²SCAN+rVV10": 10.0, "r²SCAN": 8.9, "PBEsol": 6.9, "LDA": 9.3, "HSE06": 7.7, "methods_agree_on_the_sign": "yes"}, "the barrier on the lowest free path found, in meV per formula unit": {"r²SCAN+rVV10": -6.2, "r²SCAN": -7.0, "PBEsol": -5.5, "HSE06": -6.2, "methods_agree_on_the_sign": "yes among these, but there is no value in LDA", "note": "The other case's record lists a doubt on this. The two paths lead to different reversed states, by different routes, which the methods can rank differently."}, "the polarisation that reverses across the cation planes, in μC/cm²": {"r²SCAN+rVV10": 4.2, "r²SCAN": 4.8, "PBEsol": 4.0, "LDA": 3.6, "methods_agree_on_the_sign": "yes"}}, "r²SCAN+rVV10_structure_at_the_top_with_the_layers_changing_roles": {"cell_A": [[10.583, -0.087, -0.171], [-0.191, 10.247, -0.171], [-0.191, -0.087, 10.245]], "fractional_positions": {"Sr": "0.9986 0.9923 0.0117", "Zr": "0.0145 0.0072 0.5203; 0.9867 0.2551 0.2734; 0.9928 0.2593 0.7798; 0.0096 0.4976 0.0332; 0.0149 0.4940 0.5219; 0.9899 0.7588 0.2781; 0.0140 0.7326 0.7543; 0.2387 0.9917 0.2684; 0.2409 0.9945 0.7732; 0.2582 0.2422 0.0179; 0.2611 0.2544 0.5207; 0.2435 0.4919 0.2724; 0.2425 0.4921 0.7826; 0.2573 0.7519 0.0265; 0.2555 0.7573 0.5206; 0.5115 0.0014 0.0254; 0.5028 0.0052 0.5212; 0.4899 0.2548 0.2780; 0.4962 0.2617 0.7786; 0.5067 0.4979 0.0302; 0.5064 0.5025 0.5302; 0.4921 0.7554 0.2805; 0.4973 0.7562 0.7754; 0.7412 0.9929 0.2733; 0.7358 0.0064 0.7623; 0.7561 0.2486 0.0242; 0.7602 0.2561 0.5219; 0.7402 0.4922 0.2797; 0.7465 0.5017 0.7777; 0.7452 0.7404 0.0289; 0.7567 0.7543 0.5261", "O": "0.1709 0.1121 0.1269; 0.0851 0.1141 0.3700; 0.1778 0.1038 0.6117; 0.1044 0.1207 0.8549; 0.0981 0.3664 0.1515; 0.1471 0.3729 0.4004; 0.1047 0.3659 0.6471; 0.1468 0.3667 0.9016; 0.1717 0.6007 0.1215; 0.0861 0.6163 0.3809; 0.1585 0.6216 0.6401; 0.0884 0.6008 0.8774; 0.1146 0.8475 0.1543; 0.1444 0.8741 0.3999; 0.1026 0.8686 0.6394; 0.1479 0.8553 0.8857; 0.4188 0.1425 0.1218; 0.3388 0.1388 0.3750; 0.4219 0.1526 0.6213; 0.3491 0.1355 0.8748; 0.3511 0.3804 0.1487; 0.3958 0.3845 0.4000; 0.3536 0.3905 0.6494; 0.3957 0.3832 0.8987; 0.4148 0.6400 0.1292; 0.3347 0.6406 0.3774; 0.4134 0.6464 0.6257; 0.3422 0.6380 0.8782; 0.3568 0.8873 0.1462; 0.3926 0.8816 0.3982; 0.3532 0.8891 0.6457; 0.4036 0.8810 0.8964; 0.6651 0.1063 0.1263; 0.5846 0.1081 0.3711; 0.6626 0.1192 0.6220; 0.5956 0.1232 0.8797; 0.5992 0.3641 0.1492; 0.6441 0.3671 0.4018; 0.6046 0.3788 0.6537; 0.6482 0.3797 0.9012; 0.6608 0.6055 0.1351; 0.5847 0.6125 0.3832; 0.6627 0.6220 0.6371; 0.5949 0.6245 0.8905; 0.5985 0.8626 0.1461; 0.6459 0.8680 0.3991; 0.5992 0.8772 0.6473; 0.6680 0.8801 0.9004; 0.9002 0.1532 0.1315; 0.8355 0.1396 0.3799; 0.9167 0.1407 0.6256; 0.8450 0.1358 0.8754; 0.8479 0.3908 0.1492; 0.8929 0.3847 0.4005; 0.8533 0.3842 0.6530; 0.8941 0.3886 0.8997; 0.9143 0.6395 0.1269; 0.8314 0.6447 0.3762; 0.9100 0.6307 0.6175; 0.8466 0.6672 0.8728; 0.8454 0.8744 0.1486; 0.8937 0.8859 0.4031; 0.8562 0.8752 0.6745"}}, "run_times": ["tighter r²SCAN+rVV10 relaxations of the phases in our DFT code, 6 runs (95 atoms): 77 to 180 s each on 8 vCPUs (AMD EPYC, Intel Xeon).", "one route's r²SCAN+rVV10 relaxations and elastic bands in our DFT code, with starts and steps from PET-MAD, 3 runs (95 atoms): 665 to 1,294 s each on 8 vCPUs (AMD EPYC, Intel Xeon).", "a search for paths with PET-MAD, and its r²SCAN+rVV10 saddles in our DFT code, 2 runs (95 atoms): 700 to 1,746 s each on 16 vCPUs (AMD EPYC, Intel Xeon).", "r²SCAN+rVV10 single points in our DFT code, with a search for lower electronic states and Bader charges (95 atoms): 1,670 s on 8 vCPUs (AMD EPYC).", "the phases, bands and saddle relaxed again in r²SCAN, in our DFT code, with steps from PET-MAD (95 atoms): 3,694 s on 8 vCPUs (Intel Xeon).", "tighter r²SCAN relaxations of the phases in our DFT code (95 atoms): 1,071 s on 8 vCPUs (Intel Xeon).", "r²SCAN single points in our DFT code, with a search for lower electronic states (95 atoms): 826 s on 8 vCPUs (Intel Xeon).", "the phases, bands and saddle relaxed again in PBEsol, in our DFT code, with steps from PET-MAD (95 atoms): 1,281 s on 8 vCPUs (Intel Xeon).", "tighter PBEsol relaxations of the phases in our DFT code (95 atoms): 238 s on 8 vCPUs (AMD EPYC).", "PBEsol single points in our DFT code, with a search for lower electronic states (95 atoms): 136 s on 8 vCPUs (AMD EPYC).", "the phases, bands and saddle relaxed again in LDA, in our DFT code, with steps from PET-MAD (95 atoms): 1,488 s on 8 vCPUs (Intel Xeon).", "tighter LDA relaxations of the phases in our DFT code (95 atoms): 572 s on 8 vCPUs (Intel Xeon).", "LDA single points in our DFT code, with a search for lower electronic states (95 atoms): 179 s on 8 vCPUs (AMD EPYC).", "HSE06 single points in our DFT code, with a search for lower electronic states (95 atoms): 2,408 s on 16 vCPUs (AMD EPYC).", "r²SCAN+rVV10 single points in our DFT code, with a search for lower electronic states and Berry phases (95 atoms): 5,385 s on 8 vCPUs (Intel Xeon).", "r²SCAN single points in our DFT code, with a search for lower electronic states and Berry phases (95 atoms): 2,451 s on 8 vCPUs (Intel Xeon).", "PBEsol single points in our DFT code, with a search for lower electronic states and Berry phases (95 atoms): 382 s on 8 vCPUs (AMD EPYC).", "LDA single points in our DFT code, with a search for lower electronic states and Berry phases (95 atoms): 233 s on 8 vCPUs (AMD EPYC)."]}